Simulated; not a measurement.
{"formula": "CsMnF4", "space_group": "P4/n", "property": "effective masses", "method": {"name": "r²SCAN+U without spin–orbit coupling or phonons, as the bare bands' conductivity masses, averaged over each edge's carriers at 300 K", "program": "The DFT code and BoltzTraP2 26.3.1"}, "notes": ["A carrier's mass is the harmonic mean over directions.", "The distance to the next band is the least at one k-point, among the states within 0.1 eV of the edge.", "A density-of-states mass is that of one band with both spins which would hold as many carriers.", "The moments are held in their order, which a real crystal may have lost at 300 K. Another order, even of nearly the same energy, can halve or double a heavy mass.", "These masses can depend strongly on the U, and with the same U two codes differed by a quarter in one of our tests. Real carriers in such a crystal may hop as small polarons, which are left out.", "Coordinates of k are in the reciprocal axes of the conventional cell.", "The remaining notes are on the crystal's structure and ground state.", "In our tests on five chlorides and bromides, the gap in r²SCAN with a U was up to 1.5 eV too narrow. We have tested no fluoride, whose gap may be several eV too narrow.", "r²SCAN+U can choose the wrong magnetic order, or give one to a crystal that really has none."], "caution": "Some of these results are doubtful; see the notes after them.", "values": {"electron_mass_mₑ": 3.9, "electron_masses_by_direction_mₑ": {"in the ab plane": 4.0, "along c": 3.6}, "electron_density_of_states_mass_mₑ": 6.5, "effective_density_of_conduction_states_at_300_K_per_cm3": 4.1e+20, "conduction_bottom_at": "near k = (0.4, 0.09, 0)", "distance_to_the_next_conduction_band_of_its_spin_eV": 0.0, "distance_to_the_conduction_bottom_of_the_other_spin_eV": 1.78, "hole_mass_mₑ": 4.1, "hole_masses_by_direction_mₑ": {"in the ab plane": 3.4, "along c": 6.8}, "hole_density_of_states_mass_mₑ": 4.2, "effective_density_of_valence_states_at_300_K_per_cm3": 2.2e+20, "valence_top_at": "Z", "distance_to_the_next_valence_band_of_its_spin_eV": 0.39, "distance_to_the_valence_top_of_the_other_spin_eV": 2.3}, "structure": {"origin_choice": 2, "cell": {"a": 7.973, "c": 6.333}, "sites": [["Cs", "2a", 0.25, 0.75, 0], ["Cs", "2c", 0.25, 0.25, 0.0574], ["Mn", "4e", 0, 0, 0.5], ["F", "8g", 0.0033, 0.7324, 0.5517], ["F", "8g", 0.0253, 0.4653, 0.784]], "relaxed_in": "r²SCAN+U (U = 1.7 eV on Mn)", "starting_structure": "a calculated one from the Materials Project"}, "ground_state": {"method": "r²SCAN+U", "program": "dft", "energy_above_hull_meV_per_atom": 0, "magnetic_order": "ferromagnetic", "kind_of_order_is_decided_in_this_method": false}, "notes_on_the_results": {"notes": ["The gap of these bands, 1.99 eV, is well under HSE06's, 3.66, but HSE06 can overstate the gaps of such compounds, so either may be the nearer.", "The remaining notes are on the crystal's structure and ground state.", "The magnetic order is undecided, since the lowest states are too close to rank with confidence.", "The gap depends on the order: in r²SCAN+U and on the same k-points, another state, with opposed spins and no net moment, has a gap that is 0.09 eV wider."], "on_the_method": {"known_error": "We have no test on magnets or on bands as narrow as its electrons' and holes', whose masses depend strongly on the functional and the U, and whose real carriers often hop as small polarons."}}, "run_times": {"this_property": ["r²SCAN+U single point with band energies, 7 runs (24 atoms, 128 k-points, spin-polarised): from 19 s (bands at 2 k-points) to 1.9 min (bands at 320 k-points) on 16 vCPUs (AMD EPYC), summing to 7.8 min.", "BoltzTraP2, band interpolation and Boltzmann transport (24 atoms, 6 bands, 678 irreducible k-points): 17 s on 4 vCPUs (AMD EPYC).", "Together these used 2.1 vCPU-hours."]}}